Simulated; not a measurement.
{"formula": "CuAu", "space_group": "P4/mmm", "property": "pair of antisites", "of": {"defect": "Au and Cu on each other's sites", "charge": 0}, "method": {"name": "r²SCAN supercell, relaxed in a fixed cell", "program": "dft", "known_error": "It wasn't checked against measurement; in seven tests a larger cell changed it by up to 0.34 eV, and may change it by more where the two atoms aren't neighbours or leave their sites."}, "notes": ["Two nearby atoms of unlike elements, from among Au and Cu, were exchanged in a supercell of 50 atoms that repeats every 9.3 Å, and all atoms were relaxed in the fixed cell.", "The values leave out spin–orbit coupling."], "structure": {"cell": {"a": 2.864, "c": 3.543}, "sites": [["Cu", "1a", 0, 0, 0], ["Au", "1d", 0.5, 0.5, 0.5]], "relaxed_in": "r²SCAN", "starting_structure": "a measured one from the Crystallography Open Database"}, "values": {"energy_to_exchange_two_nearby_atoms_eV": 0.43}, "ground_state": {"method": "r²SCAN", "program": "dft", "energy_above_hull_meV_per_atom": 0, "magnetic_order": "none"}, "notes_on_the_results": {"notes": ["The pair is Au–Cu (2.69 Å), whose exchange takes 0.43 eV.", "The mean distance to the atoms that were nearest to each site goes from 2.75 to 2.70 Å with Cu on Au's site and from 2.75 to 2.79 Å with Au on Cu's site.", "A learned potential (PET-OMat) gave DFT its first guess, and found no other low minimum by pushing the atoms around this pair, leaving aside any in which it goes back."]}, "run_times": {"this_property": ["The learned potential PET-OMat, relaxations of a supercell with an antisite pair (50 atoms, 1 defect position): 18 s on 16 vCPUs (AMD EPYC).", "r²SCAN relaxation in a fixed cell, 2 runs (50 atoms, 3×3×3 k-mesh, 4 steps): 5.2 to 14 min each on 16 vCPUs (AMD EPYC).", "r²SCAN single point, 2 runs (50 atoms, 3×3×3 k-mesh, spin-polarised): 4.4 min each on 16 vCPUs (AMD EPYC).", "r²SCAN single point, 2 runs (2 atoms): 14 s (675 k-points) and 86 s (5,400 k-points) on 4 vCPUs (AMD EPYC).", "r²SCAN single point (50 atoms, 216 k-points): 11 min on 32 vCPUs (AMD EPYC).", "Together these used 13 vCPU-hours.", "Its runs, timed or not, include those on the perfect crystal."]}}